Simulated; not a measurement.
{"formula": "CsBiMo2O8", "space_group": "P-3", "property": "electric field gradients and quadrupole couplings", "method": {"name": "r²SCAN", "program": "dft", "known_error": "In our tests on 74 crystals, 83 quadrupole couplings of various elements lay typically 10% from the measured ones, and within 25% four times in five, though small ones can be far off."}, "notes": ["The gradients are for atoms at rest. Vzz is the tensor's principal value of largest size. A coupling is the size of eQVzz/h, for the isotope's tabulated quadrupole moment Q (Stone, IAEA, INDC(NDS)-0833, 2021, and for Bi arXiv:2503.19488). A site's number counts its element's sites in the structure's order. The gradients are calculated with harder PAW data than usual, which can change the gradients at elements other than Bi by about a tenth.", "Spin–orbit coupling is left out, which can move the gradients at and beside Bi. In our tests it moved some heavy elements' by next to nothing, and Bi's in Bi₂Se₃ by over half.", "The remaining notes are on the crystal's structure and ground state.", "With spin–orbit coupling a gap in r²SCAN is usually too narrow, so it needn't be nearer the real one than the gap without."], "structure": {"cell": {"a": 6.028, "c": 8.326}, "sites": [["Cs", "1a", 0, 0, 0], ["Bi", "1b", 0, 0, 0.5], ["Mo", "2d", "1/3", "2/3", 0.2584], ["O", "2d", "1/3", "2/3", 0.0518], ["O", "6g", 0.1354, 0.3454, 0.3261]], "relaxed_in": "r²SCAN", "starting_structure": "a calculated one from the Alexandria database"}, "values": {"sites": {"Cs": {"Vzz_1e21_V_per_m2": -4.74, "asymmetry": 0.0, "isotope": "133Cs", "quadrupole_coupling_size_MHz": 0.393, "highest_NQR_line_MHz": 0.084}, "Bi": {"Vzz_1e21_V_per_m2": -3.37, "asymmetry": 0.0, "Vzz_axis": "along c", "isotope": "209Bi", "quadrupole_coupling_size_MHz": 34.3, "highest_NQR_line_MHz": 5.72}, "Mo": {"Vzz_1e21_V_per_m2": 1.64, "asymmetry": 0.0, "isotope": "95Mo", "quadrupole_coupling_size_MHz": 0.872, "highest_NQR_line_MHz": 0.262}, "O1": {"Vzz_1e21_V_per_m2": 0.49, "asymmetry": 0.0, "isotope": "17O", "quadrupole_coupling_size_MHz": 0.306, "highest_NQR_line_MHz": 0.092}, "O2": {"Vzz_1e21_V_per_m2": 4.27, "asymmetry": 0.28, "isotope": "17O", "quadrupole_coupling_size_MHz": 2.64, "highest_NQR_line_MHz": 0.781}}}, "ground_state": {"method": "r²SCAN", "program": "dft", "energy_above_hull_meV_per_atom": 29, "magnetic_order": "none"}, "notes_on_the_results": {"notes": ["By Löwdin's projections, Bi's p orbital along the axis of Vzz holds 0.47 electrons, and the two across it 0.46 each on average. These counts move charge from anions to cations, so they compare only between sites with like neighbours, and to about 0.03 electron. In our tests an imbalance of under 0.2 electron followed the gradient poorly.", "The remaining notes are on the crystal's structure and ground state.", "The crystal lies 29 meV per atom above another structure of this formula, one from the Materials Project in space group Pccm.", "Without spin–orbit coupling, a wide gap in r²SCAN of an oxide of Bi is typically within about 10% of the measured edge of absorption."]}, "run_times": {"this_property": ["r²SCAN single point with electric field gradients (12 atoms, 144 k-points, 800 eV cutoff): 26 s on 4 vCPUs (Intel Xeon).", "r²SCAN single point (12 atoms, 144 k-points): 24 s on 4 vCPUs (Intel Xeon).", "Together these used 3.3 vCPU-minutes."]}}